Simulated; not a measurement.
{"formula": "SrSeO4", "space_group": "Cmce", "property": "Bader charges", "method": {"name": "r²SCAN, with Bader's analysis of the density", "program": "our DFT code", "known_error": "In our tests on over 100 crystals, our DFT code's and VASP's mean charges of an element differed by 0.01 e in the median, and by about 0.3 e at most, in perchlorates, where our DFT code's match a calculation with all the electrons."}, "notes": ["A Bader charge is not an oxidation state: in a salt it's usually smaller, and in an alloy it also counts how the atoms share the space.", "Our own script averages the atoms' charges, and gives any maximum of the density on a bond between two like atoms of a non-metal or metalloid to those atoms.", "The remaining notes are on the crystal's structure and ground state.", "The gap in r²SCAN is typically 20 to 30% too narrow, by our tests."], "values": {"mean_charges_e": {"Sr": 1.71, "Se": 2.99, "O": -1.18}, "mean_basin_volumes_Å3": {"Sr": 16.8, "Se": 8.1, "O": 17.2}}, "structure": {"cell": {"a": 7.519, "b": 14.977, "c": 6.644}, "sites": [["Sr", "8f", 0, 0.1268, 0.1165], ["Se", "8f", 0, 0.1221, 0.6157], ["O", "8f", 0, 0.039, 0.7771], ["O", "8f", 0, 0.2131, 0.7551], ["O", "16g", 0.1729, 0.1203, 0.464]], "relaxed_in": "r²SCAN", "starting_structure": "a guess, made by putting other elements into another crystal's structure, and relaxing or resizing it with learned potentials"}, "ground_state": {"method": "r²SCAN", "program": "our DFT code", "energy_above_hull_meV_per_atom": 21, "magnetic_order": "none"}, "notes_on_the_results": {"notes": ["The remaining notes are on the crystal's structure and ground state.", "The crystal lies 21 meV per atom above another structure of this formula, a measured one (COD 9014342) in space group P2_1/c."]}, "run_times": {"this_property": ["Our DFT code, r²SCAN single point with Bader charges (24 atoms, 120 k-points): 11 s on 16 vCPUs (AMD EPYC)."]}}